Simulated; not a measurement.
{"film": "Ru", "face": "Ru(0001)", "precursor": "Ru(MeCp)2", "co_reactants": ["CH3CH2OH"], "abbreviations": {"MeCpH": "1-methylcyclopentadiene, C6H8", "MeCp": "methylcyclopentadienyl, C6H7"}, "about": "A calculated cycle of thermal atomic layer deposition (ALD), in growth on one face of the film itself, so it says nothing of nucleation on another material. Its values are calculated, and use a measurement only where they say so. The precursor and the process may never have been tried, and volatility wasn't calculated. * marks an adsorbed species, (g) a gas and (s) a solid. Formulas show which atoms are joined, and no multiple bonds.", "caveat": "In rev-vdW-DF2's tests of this slab with Cl, CO and an adatom, a finer k-mesh than the energies' moved an energy of adsorption by up to 0.01 eV (0.5%), a wider cell (where the site was the same) by 0.01 eV (0.6%), and more held layers by 0.07 eV (3.3%), where the percentages are of those energies' mean size.", "series": ["Thermal ALD on Ru(0001) with CH3CH2OH, in which the metal's precursor changes", "Thermal ALD on Ru(0001) from Ru(MeCp)2, in which the co-reactant changes", "Thermal ALD from Ru(MeCp)2 and CH3CH2OH, in which the film or its face changes"], "conditions": "Ru(MeCp)2 at 10 Pa for 2 s, then CH3CH2OH at 100 Pa for 10 s, each followed by 5 s in vacuum.", "method": {"slab": "The slab was cut from the crystal at rev-vdW-DF2's lattice (a = 2.711, c = 4.276 Å), and is 6.4 Å thick, with its lowest 50% of atoms held.", "dft": "Plane-wave PAW DFT in our DFT code. Each adsorbed fragment and each step was calculated alone on a slab about 11 to 14 Å wide. Learned potentials proposed poses and paths, and rev-vdW-DF2 gave the structures and the adsorbates' harmonic vibrations. r²SCAN+rVV10, optB88-vdW and RPBE are single points on those. optB88-vdW is close kin to rev-vdW-DF2, so their agreement shows little. RPBE has no dispersion, and can leave a molecule unbound on those structures, which acts as a false barrier to its landing, so its kinetics means little for bulky precursors.", "network": "The steps were listed by rule: the loss of each ligand, the scissions of small fragments, chosen transfers of H and of ligands, and the ways to volatile products. A step outside that list may be faster. A metal complex or silane that any of our cycles doses is taken only in the pose in which it lands, even where a step makes it on the face. Some have a form that is lower by 0.2 to about 2 eV, so such a step can be far too slow. A larger ligand breaks down only by the one or two routes that a rough search with the learned potential PET-MAD found easiest, and takes H in one order. That choice matters: for one Ru precursor, adding other cycles' carbon fragments cut the growth 7 to 600 times, and the precursor's own deposition thousands of times.", "rates": "Harmonic transition-state theory, on the adsorbates' own modes less a saddle's lowest, with those under 50 cm⁻¹ raised to that, and ideal gases with their full entropy. There's no tunnelling, and equivalent paths count once. Diffusion and a molecule's landing in its adsorbed state are assumed to have no barrier. An atom joins or leaves a solid, with no barrier, as a bare adatom. On a flat face a lone one usually lies well above the solid, so the last ligand may leave more easily at a real step or island. A metal atom can also do so with one of the face's O, as at a kink, and in a further run with one halogen. Either can give etching, which may or may not be real. Where DFT's layers of a compound film's own elements, or of Al or Zn, gather into islands, atoms also pass straight between those and the solids, which can speed etching as well as growth, though a step's values are a lone adatom's. Other atoms first have to leave theirs.", "simulation": "Our own mean-field rate equations, with 15 sites a nm² and nothing fitted to measurements, ran from the clean face for up to 100 cycles. Residues can go on building up for thousands, so even a growth that isn't marked as still changing may later fall, or stop. By-products never return, one with a metal, Si or B but no C or H leaves no faster than its vapour pressure in that functional allows (where it isn't also a reactant, and the calculated solids and 100 Pa of O2 can make it up; RPBE's is often many powers of ten above the others', and can give false etching), and the face keeps its structure. In a cycle, residues stay on top and block the face, and a solid that their chemical potentials favour is only noted. The precursor was also run by itself, on the steps that all its cycles on this face share, and once more with its metal's carbides, nitrides, oxides and phosphides free to grow and one atomic layer of the film within reach. Any carbon of its own can also become graphite, with no barrier, in a third such run, and in no other. In those three its own O, and its N except on a nitride, are crowded as its other fragments are. No other solid has a surface of its own, so the model can miss the growth of an oxide that ends a real window. The cycles ended sooner only where they repeated exactly, or were very slow to integrate. Any others are marked as still changing if their deposit varied by over 5% plus 0.005 atoms a nm² in the last 30, unless they swing. A swing's mean can depend on the time steps. Bare foreign adatoms that are under 1e-20 a site name no solid, unless the face also holds islands of them, or bare carbon chains.", "crowding": "A fragment's binding weakens as in DFT's layers of it, or of one with the same two or more atoms other than H, and steeply beyond the densest, which a small cell can make too sharp for a large ligand. Any other, and NH3, is raised by the layer's spreading pressure times its van der Waals footprint, and if it's volatile by at most its binding. Any attraction in DFT's layers is left out, unless single atoms gather into islands. A gas with a calculated vapour pressure counts as volatile above 1e-4 Pa, a sharp switch that can itself start or stop the growth. Only this cycle's own layers lend their curves, so another cycle on this face may crowd the same fragment differently. A molecule that may lie on top of the layer takes almost no room, so one that evaporates slowly can pile up past a layer. A metal complex's saddle is raised as its reactants are, and any other by the mean of its two sides. There are no hydrogen bonds between unlike species, so NH3 and H2O are hindered too much. In 5678 of our rev-vdW-DF2 calculations of a fragment or a saddle in a layer of another, made after this rule was chosen, the mean rise was 0.52 eV, and 0.80 eV by this rule, whose mean error was 0.50 eV (77% of the rises' mean size). 40% of those layers were of O, CO, Cl or F, and 75% on pure metals. A full layer can jam, since a step's products need their whole size in it, which can give a false lack of growth. Growth can be very sensitive to those sizes: making one residue 7% smaller cut one cycle's a hundredfold, and giving fragments that differ only in H their own sizes, in place of one, moved some onsets by over 200 K, in several functionals alike. The model also assumes that H crowds only H, that bare metal atoms crowd only each other, that a co-reactant's own O, N, halogen, Si, B, Al or Zn species crowd only each other (but for O beside a halide or oxide precursor), and that all the rest crowd each other. In DFT's layers those groups do crowd each other. The assumption stands in for a real layer's defects and for reactions on top of it, so the groups' amounts can add up to more than a real face holds. One further run has a single group. Where a layer was calculated in two cells, and its lone fragment binds more strongly in the wider one than in the narrower, that gain is left out, as is any smaller repulsion."}, "checks_against_measurements": ["This model missed our pass mark against published processes (70% of each outcome right, and temperatures within 50 K, better than guessing their median and 75% in order). So did an earlier version, whose cases guided its changes. It ran at its own doses, on flat faces, and is fitted to no case, but wasn't built blind to any. Growth counted, self-limited or not, at any temperature that the paper tried, unless one foreign solid stayed favoured. The figures are rev-vdW-DF2's. Its new cases are too few for a pass. Of 6 processes that grew the metal, it grew it in 3, but all of those are just old cases with one more dose. In 6 that grew an oxide or a nitride, it grew no metal, but nothing else either. For 7 precursors, its temperatures of decomposition were a mean 219 K from the published ones (42% of the absolute temperature; +162 K with its sign), or 120 K (23%; +40 K) if their carbon can become graphite, against 85 K for guessing their median. Many of the published ones are only upper bounds, and one is disputed. On the old cases, which are no test of the changes, it grew the metal in 19 of the 24 that did (RPBE in 4, and rev-vdW-DF2 in 2 if every adsorbate crowds every other), and wrongly in 3 of the 11 that didn't. It was off by 78 K (16%; +58 K) in 18 lowest reported temperatures of growth, against 47 K for guessing, and by 267 K (50%; +255 K) in 8 of decomposition, or 126 K (24%; +37 K) with graphite, against 86 K. Temperatures outside 50 to 650 °C count as those ends, and without graphite 9 of the 15 precursors didn't decompose below 650 °C. Most of the processes that grew the metal burn the ligands of Ru, Rh or Ir, and none confirms the model's growth from a chloride, or of a silicide or an aluminide.", "Against the tabulated enthalpies of 26 whole reactions of 12 precursors (halides, carbonyls and RuO₄), for each molecule of precursor, the mean absolute error was 1.57 eV (47% of the mean size) in rev-vdW-DF2, 1.59 (47%) in r²SCAN+rVV10, 1.94 (57%) in optB88-vdW and 1.76 (52%) in RPBE. Every one was too far uphill in every method, so the methods' spread doesn't show this error. VASP repeated three of them in all but RPBE, and was a further 0.05 to 0.36 eV uphill (2% to 13% of the error). In rev-vdW-DF2, 93 differences between them of over 0.3 eV (5.1 on average) were 15% off, and 95% had the right sign. So rev-vdW-DF2 missed our pass mark (0.5 eV and 15%). For 3 that burn two precursors' ligands, the mean absolute error was 5.53 eV (8.9% of the mean size) in rev-vdW-DF2, 4.46 (7.1%) in r²SCAN+rVV10, 5.67 (9.1%) in optB88-vdW and 4.88 (7.8%) in RPBE. So rev-vdW-DF2 missed our pass mark (the same).", "Against 15 barriers of small molecules on Ru, Rh, Ir and NiAl, derived from measurements (three are those of functionals that match molecular beams, one of them RPBE), the mean absolute error was 0.41 eV (46% of the mean size) in rev-vdW-DF2, 0.50 (55%) in r²SCAN+rVV10, 0.35 (39%) in optB88-vdW and 0.16 (18%) in RPBE. On average rev-vdW-DF2 put the 7 from the gas 0.56 eV (77%) too low, the 5 splittings on the surface 0.29 eV (31%) too low and the 3 recombinations 0.28 eV (22%) too high. In rev-vdW-DF2, 29 differences between them of over 0.2 eV (0.87 on average) were 58% off, and 86% had the right sign. So rev-vdW-DF2 missed our pass mark (0.2 eV and 25%, with differences under 50% off and 85% right in sign). RPBE met it. Trends between faces are barely tested. No measured case had a halogen, a precursor or a large ligand, or was on Mo or a silicide.", "Against 9 binding energies of H, O and small molecules on Ru, Rh and Ir, derived from measurements, the mean absolute error was 0.33 eV (29% of the mean size) in rev-vdW-DF2, 0.49 (43%) in r²SCAN+rVV10, 0.33 (29%) in optB88-vdW and 0.29 (25%) in RPBE. In rev-vdW-DF2, all of them were too strong. RPBE's error is mostly that of NH₃ and two alkanes, which it binds too weakly or not at all. In rev-vdW-DF2, 7 differences between them of over 0.2 eV (0.61 on average) were 25% off, and 100% had the right sign. So rev-vdW-DF2 missed our pass mark (0.2 eV and 25%, with differences under 50% off and 85% right in sign). Trends between faces are barely tested. No measured case had a halogen, a precursor or a large ligand, or was on Mo or a compound."], "this_network": {"fragments": 77, "steps": {"with a saddle": 101, "with no saddle on their lowest proposed path": 3, "with an estimated top": 2}, "layers": 11}, "how_steps_are_given": "Each functional's list is the reaction energy and the barrier (electronic, in eV), and log10 of the rate constant per second at 200, 300 and 400 °C. All are for the bare face, and count from reactants that lie apart, so crowding changes them. A rate is the constant times each reactant's coverage, and a landing's is for one site at its dose's pressure. The bonds and the prefactor are rev-vdW-DF2's, and the prefactor goes with the electronic barrier at 300 °C. The lists of fastest steps rank only scissions, chosen transfers and desorption, and not additions or most other reverse steps, which may be faster.", "cycle": {"simulation": "rev-vdW-DF2's at 400 °C", "outcome": "no growth of Ru, with solid C favoured", "route": "A closed route for one unit of film, which doesn't run at any useful rate. It's pieced together from the commonest steps in any of that simulation's cycles, with a preference for taking up a co-reactant and for ordinary by-products.", "net": {"reaction": "Ru(MeCp)2(g) + 17 CH3CH2OH(g) → Ru(s) + 17 CH3CHO(g) + 12 CH4(g)", "electronic energy, and free energy at 200, 300 and 400 °C with each gas at 1 bar, in eV": {"rev-vdW-DF2": [2.11, -8.08, -9.79, -11.49], "r²SCAN+rVV10": [3.05, -7.15, -8.86, -10.56], "optB88-vdW": [1.4, -8.8, -10.51, -12.21], "RPBE": [-1.17, -11.36, -13.07, -14.78]}, "agreement": "The functionals agree on the sign at 300 °C, where they differ by up to 4.21 eV, or 40% of its mean size.", "by_other_methods": {"about": "Enthalpy at 298 K, partly from measurement. The gases and the solid's free atoms are in each method, in Gaussians, with rev-vdW-DF2's vibrations. The atoms condense by their elements' measured enthalpies of sublimation (CRC Handbook, 2000), and a compound forms from its elements in rev-vdW-DF2. It has no spin–orbit coupling, whose lowering of a heavy atom would put deposition further downhill. No rate or simulation uses it. Against the tabulated enthalpies of 12 reductions of gaseous halides and oxides by H₂, the mean absolute error was 0.46 eV (20% of the mean size) in ωB97M-V, 0.55 (23%) in ωB97M(2) and 0.35 (15%) in CCSD(T). So ωB97M-V missed our pass mark (0.5 eV and 15%). On the 26 reactions by which the slabs' methods were checked, the mean absolute error was 0.72 eV (21% of the mean size) in ωB97M-V, 0.85 (25%) in ωB97M(2) and 0.32 (9.4%) in CCSD(T). On the 3 that burn ligands, the mean absolute error was 1.68 eV (2.7% of the mean size) in ωB97M-V, 1.68 (2.7%) in ωB97M(2) and 0.32 (2.1%) in CCSD(T) (on the 1 that gave a value). No scored case had Rh or Ir.", "enthalpy_at_25_°C_eV": {"CCSD(T)": 1.6, "ωB97M-V": 1.13, "ωB97M(2)": 1.64}}}, "doses": [{"dose": "Ru(MeCp)2", "sum": "Ru(MeCp)2(g) + 2 CCHCHCHC* + 50 CCHCHC* → Ru(s) + 2 CCHCHCHCC* + 66 CCHC* + 12 CH4(g)", "steps": [{"step": "Ru(MeCp)2(g) → Ru(MeCp)2*", "rev-vdW-DF2": [-1.3, 0.0, 3.7, 3.7, 3.6], "r²SCAN+rVV10": [-1.64, 0.0, 3.7, 3.7, 3.6], "optB88-vdW": [-1.27, 0.0, 3.7, 3.7, 3.6], "RPBE": [0.49, 0.49, -5.9, -4.9, -4.1]}, {"step": "Ru(MeCp)2* → Ru(cyclo[C(CH2)CHCHCHCH])(MeCp)* + H*", "rev-vdW-DF2": [-1.96, 0.43, 9.8, 10.5, 10.9], "r²SCAN+rVV10": [-2.13, 0.41, 10.1, 10.7, 11.1], "optB88-vdW": [-1.8, 0.55, 8.6, 9.5, 10.1], "RPBE": [-0.96, 0.7, 7.0, 8.1, 8.9], "bonds_at_the_saddle": "C–H 1.44 Å", "log10_prefactor": 14.3}, {"step": "Ru(cyclo[C(CH2)CHCHCHCH])(MeCp)* → Ru(MeCp)* + cyclo[C(CH2)CHCHCHCH]*", "rev-vdW-DF2": [0.05, 12.6, 12.7, 12.8], "r²SCAN+rVV10": [-0.92, 0.05, 12.6, 12.7, 12.8], "optB88-vdW": [-0.96, 0.0, 13.0, 13.1, 13.1], "RPBE": [-1.08, 0.11, 12.0, 12.2, 12.4], "bonds_at_the_saddle": "Ru–C 2.47 Å", "log10_prefactor": 13.2}, {"step": "Ru(MeCp)* → Ru(cyclo[C(CH2)CHCHCHCH])* + H*", "rev-vdW-DF2": [-0.07, 0.76, 5.6, 6.7, 7.6], "r²SCAN+rVV10": [-0.21, 0.75, 5.7, 6.8, 7.6], "optB88-vdW": [0.14, 0.87, 4.4, 5.8, 6.7], "RPBE": [0.47, 1.12, 1.8, 3.6, 4.9], "bonds_at_the_saddle": "C–H 1.58 Å", "log10_prefactor": 13.4}, {"step": "Ru(cyclo[C(CH2)CHCHCHCH])* → Ru* + cyclo[C(CH2)CHCHCHCH]*", "note": "Its top is the highest of several saddles.", "rev-vdW-DF2": [-0.51, 0.46, 8.4, 9.2, 9.7], "r²SCAN+rVV10": [-0.44, 0.58, 7.1, 8.1, 8.8], "optB88-vdW": [-0.52, 0.46, 8.4, 9.2, 9.7], "RPBE": [-0.16, 0.91, 3.7, 5.3, 6.4], "bonds_at_the_saddle": "Ru–C 2.29 Å", "log10_prefactor": 13.3}, {"step": "cyclo[C(CH2)CHCHCHCH]* → cyclo[C(CH)CHCHCHCH]* + H*", "times": "2", "rev-vdW-DF2": [0.16, 0.71, 6.9, 7.9, 8.7], "r²SCAN+rVV10": [0.09, 0.68, 7.2, 8.3, 9.0], "optB88-vdW": [0.31, 0.84, 5.5, 6.8, 7.7], "RPBE": [0.31, 0.84, 5.5, 6.8, 7.7], "bonds_at_the_saddle": "C–H 1.62 Å", "log10_prefactor": 14.2}, {"step": "cyclo[C(CH)CHCHCHCH]* → cyclo[C(C)CHCHCHCH]* + H*", "times": "2", "rev-vdW-DF2": [-0.27, 0.37, 10.2, 10.8, 11.1], "r²SCAN+rVV10": [-0.32, 0.36, 10.3, 10.8, 11.2], "optB88-vdW": [-0.22, 0.42, 9.7, 10.3, 10.8], "RPBE": [-0.23, 0.4, 9.9, 10.5, 10.9], "bonds_at_the_saddle": "C–H 1.60 Å", "log10_prefactor": 14.0}, {"step": "cyclo[C(C)CHCHCHCH]* → cyclo[C(C)CCHCHCH]* + H*", "times": "2", "rev-vdW-DF2": [0.26, 0.84, 5.8, 7.1, 8.0], "r²SCAN+rVV10": [0.22, 0.84, 5.8, 7.1, 8.1], "optB88-vdW": [0.33, 0.91, 5.1, 6.5, 7.5], "RPBE": [0.34, 0.91, 5.0, 6.5, 7.5], "bonds_at_the_saddle": "C–H 1.65 Å", "log10_prefactor": 14.5}, {"step": "cyclo[C(C)CCHCHCH]* → CCHCHCHCC*", "times": "2", "rev-vdW-DF2": [-0.43, 0.79, 5.7, 7.2, 8.3], "r²SCAN+rVV10": [-0.51, 0.86, 5.1, 6.7, 7.8], "optB88-vdW": [-0.42, 0.69, 6.8, 8.1, 9.0], "RPBE": [-0.47, 0.46, 9.3, 10.2, 10.8], "bonds_at_the_saddle": "C–C 1.97 Å", "log10_prefactor": 14.2}, {"step": "CCHCHCHC* → CHCHCHC* + C*", "times": "2", "rev-vdW-DF2": [0.32, 1.68, -4.2, -1.2, 0.9], "r²SCAN+rVV10": [0.22, 1.73, -4.7, -1.6, 0.6], "optB88-vdW": [0.41, 1.66, -4.0, -1.0, 1.1], "RPBE": [0.42, 1.67, -4.1, -1.1, 1.0], "bonds_at_the_saddle": "C–C 2.26 Å", "log10_prefactor": 13.6}, {"step": "CHCHCHC* → CCHCHC* + H*", "times": "2", "rev-vdW-DF2": [-0.25, 0.32, 10.8, 11.3, 11.6], "r²SCAN+rVV10": [-0.27, 0.32, 10.8, 11.2, 11.5], "optB88-vdW": [-0.21, 0.35, 10.5, 11.0, 11.3], "RPBE": [-0.23, 0.33, 10.7, 11.2, 11.5], "bonds_at_the_saddle": "C–H 1.60 Å", "log10_prefactor": 14.0}, {"step": "CCHCHC* → CHCHC* + C*", "times": "52", "rev-vdW-DF2": [0.28, 1.3, -0.4, 1.9, 3.6], "r²SCAN+rVV10": [0.14, 1.3, -0.4, 2.0, 3.6], "optB88-vdW": [0.3, 1.33, -0.7, 1.7, 3.4], "RPBE": [0.34, 1.35, -1.0, 1.5, 3.2], "bonds_at_the_saddle": "C–C 2.00 Å", "log10_prefactor": 13.4}, {"step": "CHCHC* → CCHC* + H*", "times": "52", "rev-vdW-DF2": [0.09, 0.65, 7.6, 8.6, 9.3], "r²SCAN+rVV10": [0.06, 0.66, 7.5, 8.5, 9.2], "optB88-vdW": [0.17, 0.73, 6.7, 7.9, 8.7], "RPBE": [0.14, 0.7, 7.0, 8.1, 8.9], "bonds_at_the_saddle": "C–H 1.67 Å", "log10_prefactor": 14.3}, {"step": "C* + H* → CH*", "times": "26", "rev-vdW-DF2": [-0.05, 0.79, 4.9, 6.4, 7.5], "r²SCAN+rVV10": [0.04, 0.86, 4.2, 5.8, 7.0], "optB88-vdW": [-0.11, 0.79, 5.0, 6.4, 7.5], "RPBE": [-0.12, 0.78, 5.1, 6.6, 7.6], "bonds_at_the_saddle": "C–H 1.62 Å", "log10_prefactor": 13.4}, {"step": "CH* + H* → CH2*", "times": "12", "rev-vdW-DF2": [0.59, 0.66, 6.1, 7.4, 8.2], "r²SCAN+rVV10": [0.65, 0.71, 5.5, 6.9, 7.8], "optB88-vdW": [0.57, 0.66, 6.1, 7.4, 8.2], "RPBE": [0.55, 0.62, 6.5, 7.7, 8.5], "bonds_at_the_saddle": "C–H 1.50 Å", "log10_prefactor": 13.1}, {"step": "CH2* + H* → CH3*", "times": "12", "rev-vdW-DF2": [0.19, 0.63, 6.2, 7.4, 8.3], "r²SCAN+rVV10": [0.24, 0.67, 5.7, 7.0, 7.9], "optB88-vdW": [0.13, 0.62, 6.3, 7.5, 8.4], "RPBE": [0.12, 0.6, 6.5, 7.7, 8.5], "bonds_at_the_saddle": "C–H 1.59 Å", "log10_prefactor": 12.9}, {"step": "CH3* + H* → CH4*", "times": "12", "rev-vdW-DF2": [0.52, 1.16, 1.8, 4.1, 5.7], "r²SCAN+rVV10": [0.67, 1.28, 0.6, 3.1, 4.8], "optB88-vdW": [0.31, 1.06, 2.9, 5.0, 6.5], "RPBE": [-0.01, 0.96, 4.0, 5.9, 7.2], "bonds_at_the_saddle": "C–H 1.56 Å", "log10_prefactor": 14.3}, {"step": "CH4* → CH4(g)", "times": "12", "rev-vdW-DF2": [0.13, 0.13, 11.4, 11.4, 11.4], "r²SCAN+rVV10": [0.18, 0.18, 10.8, 10.9, 11.0], "optB88-vdW": [0.16, 0.16, 10.9, 11.1, 11.1], "RPBE": [-0.11, 0.0, 13.0, 13.1, 13.1], "log10_prefactor": 12.5}, {"step": "CH* + C* → CHC*", "times": "14", "rev-vdW-DF2": [0.3, 1.35, -1.4, 1.1, 2.9], "r²SCAN+rVV10": [0.41, 1.48, -2.8, 0.0, 1.9], "optB88-vdW": [0.32, 1.36, -1.5, 1.1, 2.8], "RPBE": [0.26, 1.31, -0.9, 1.5, 3.2], "bonds_at_the_saddle": "C–C 2.12 Å", "log10_prefactor": 13.0}, {"step": "CHC* + C* → CCHC*", "times": "14", "rev-vdW-DF2": [0.33, 1.23, 0.0, 2.3, 3.9], "r²SCAN+rVV10": [0.47, 1.34, -1.1, 1.4, 3.1], "optB88-vdW": [0.3, 1.25, -0.1, 2.2, 3.8], "RPBE": [0.27, 1.23, 0.1, 2.3, 3.9], "bonds_at_the_saddle": "C–C 1.90 Å", "log10_prefactor": 13.1}, {"step": "Ru* → Ru(s)", "reaction_energy_eV": {"rev-vdW-DF2": -1.34, "r²SCAN+rVV10": -1.37, "optB88-vdW": -1.26, "RPBE": -1.24}}]}, {"dose": "CH3CH2OH", "sum": "2 CCHCHCHCC* + 17 CH3CH2OH(g) + 66 CCHC* → 2 CCHCHCHC* + 17 CH3CHO(g) + 50 CCHCHC*", "steps": [{"step": "CCHCHCHCC* → CCHCHCHC* + C*", "times": "2", "rev-vdW-DF2": [-0.71, 0.91, 3.8, 5.5, 6.6], "r²SCAN+rVV10": [-0.85, 1.0, 2.9, 4.7, 6.0], "optB88-vdW": [-0.72, 0.81, 4.9, 6.4, 7.4], "RPBE": [-0.7, 0.65, 6.6, 7.8, 8.6], "bonds_at_the_saddle": "C–C 2.04 Å", "log10_prefactor": 13.5}, {"step": "CH3CH2OH(g) → CH3CH2OH*", "times": "17", "rev-vdW-DF2": [-0.83, 0.0, 5.1, 5.0, 5.0], "r²SCAN+rVV10": [-1.02, 0.0, 5.1, 5.0, 5.0], "optB88-vdW": [0.0, 5.1, 5.0, 5.0], "RPBE": [-0.03, 0.0, 1.5, 1.7, 1.8]}, {"step": "CH3CH2OH* → CH3CH2O* + H*", "times": "17", "rev-vdW-DF2": [-0.75, 0.72, 7.4, 8.4, 9.0], "r²SCAN+rVV10": [-0.83, 0.77, 6.9, 7.9, 8.6], "optB88-vdW": [-0.7, 0.77, 6.9, 7.9, 8.6], "RPBE": [-0.54, 0.85, 6.0, 7.1, 8.0], "bonds_at_the_saddle": "O–H 1.43 Å", "log10_prefactor": 14.7}, {"step": "CH3CH2O* → CH3CHO* + H*", "times": "17", "rev-vdW-DF2": [0.01, 0.74, 6.4, 7.6, 8.3], "r²SCAN+rVV10": [-0.02, 0.75, 6.2, 7.4, 8.2], "optB88-vdW": [0.1, 0.82, 5.5, 6.8, 7.7], "RPBE": [0.2, 0.87, 5.0, 6.4, 7.3], "bonds_at_the_saddle": "C–H 1.56 Å", "log10_prefactor": 14.0}, {"step": "CH3CHO* → CH3CHO(g)", "times": "17", "rev-vdW-DF2": [1.22, 1.22, 5.4, 7.5, 9.0], "r²SCAN+rVV10": [1.44, 1.44, 3.1, 5.6, 7.4], "optB88-vdW": [1.21, 1.21, 5.5, 7.6, 9.1], "RPBE": [0.2, 0.2, 13.0, 13.1, 13.1], "log10_prefactor": 18.3}, {"step": "CCHC* → CHC* + C*", "times": "16", "rev-vdW-DF2": [-0.33, 0.91, 4.3, 5.9, 7.1], "r²SCAN+rVV10": [-0.47, 0.86, 4.7, 6.3, 7.4], "optB88-vdW": [-0.3, 0.95, 3.9, 5.6, 6.8], "RPBE": [-0.27, 0.96, 3.7, 5.5, 6.7], "bonds_at_the_saddle": "C–C 1.90 Å", "log10_prefactor": 13.9}, {"step": "CHC* → CH* + C*", "times": "16", "rev-vdW-DF2": [-0.3, 1.04, 2.1, 3.9, 5.3], "r²SCAN+rVV10": [-0.41, 1.07, 1.8, 3.7, 5.1], "optB88-vdW": [-0.32, 1.03, 2.2, 4.0, 5.4], "RPBE": [-0.26, 1.05, 2.0, 3.9, 5.2], "bonds_at_the_saddle": "C–C 2.12 Å", "log10_prefactor": 13.1}, {"step": "CH* → C* + H*", "times": "16", "rev-vdW-DF2": [0.05, 0.84, 5.2, 6.6, 7.6], "r²SCAN+rVV10": [-0.04, 0.82, 5.4, 6.8, 7.8], "optB88-vdW": [0.11, 0.9, 4.6, 6.1, 7.2], "RPBE": [0.12, 0.9, 4.7, 6.2, 7.2], "bonds_at_the_saddle": "C–H 1.62 Å", "log10_prefactor": 14.1}, {"step": "CCHC* + H* → CHCHC*", "times": "50", "rev-vdW-DF2": [-0.09, 0.56, 7.3, 8.3, 9.1], "r²SCAN+rVV10": [-0.06, 0.6, 6.9, 8.0, 8.8], "optB88-vdW": [-0.17, 0.56, 7.3, 8.4, 9.1], "RPBE": [-0.14, 0.56, 7.3, 8.4, 9.1], "bonds_at_the_saddle": "C–H 1.67 Å", "log10_prefactor": 13.3}, {"step": "CHCHC* + C* → CCHCHC*", "times": "50", "rev-vdW-DF2": [-0.28, 1.02, 2.0, 3.9, 5.3], "r²SCAN+rVV10": [-0.14, 1.16, 0.5, 2.7, 4.2], "optB88-vdW": [-0.3, 1.04, 1.8, 3.8, 5.1], "RPBE": [-0.34, 1.01, 2.1, 4.0, 5.4], "bonds_at_the_saddle": "C–C 2.00 Å", "log10_prefactor": 12.9}]}]}, "competing_reactions": {"fastest_steps_of_each_reactant_and_ligand": {"Ru(MeCp)2*": [{"step": "Ru(MeCp)2* → Ru(cyclo[C(CH2)CHCHCHCH])(MeCp)* + H*", "values": "as above"}, {"step": "Ru(MeCp)2* → Ru(MeCp)2(g)", "rev-vdW-DF2": [1.3, 1.3, 3.5, 5.9, 7.5], "r²SCAN+rVV10": [1.64, 1.64, -0.1, 2.9, 5.0], "optB88-vdW": [1.27, 1.27, 3.9, 6.2, 7.8], "RPBE": [-0.49, 0.0, 13.0, 13.1, 13.1], "log10_prefactor": 17.3}, {"step": "Ru(MeCp)2* → Ru(MeCp)* + (MeCp)*", "rev-vdW-DF2": [-2.25, 1.23, 0.7, 2.9, 4.4], "r²SCAN+rVV10": [-2.38, 1.26, 0.3, 2.6, 4.1], "optB88-vdW": [-2.24, 1.27, 0.3, 2.5, 4.1], "RPBE": [-1.63, 1.43, -1.4, 1.1, 2.9], "bonds_at_the_saddle": "Ru–C 2.23 Å", "log10_prefactor": 13.7}], "CH3CH2OH*": [{"step": "CH3CH2OH* → CH3CH2OH(g)", "rev-vdW-DF2": [0.83, 0.83, 8.0, 9.4, 10.3], "r²SCAN+rVV10": [1.02, 1.02, 6.0, 7.8, 9.0], "optB88-vdW": [7.5, 9.0, 10.0], "RPBE": [0.03, 0.03, 13.0, 13.1, 13.1], "log10_prefactor": 16.7}, {"step": "CH3CH2OH* → CH3CH2O* + H*", "values": "as above"}, {"step": "CH3CH2OH* → CH2CH2OH* + H*", "rev-vdW-DF2": [-0.26, 0.59, 7.1, 7.9, 8.5], "r²SCAN+rVV10": [-0.38, 0.56, 7.4, 8.2, 8.7], "optB88-vdW": [-0.11, 0.7, 5.9, 6.9, 7.7], "RPBE": [0.13, 0.87, 4.1, 5.5, 6.4], "bonds_at_the_saddle": "C–H 1.52 Å", "log10_prefactor": 13.1}], "(MeCp)*": [{"step": "(MeCp)* → cyclo[C(CH2)CHCHCHCH]* + H*", "rev-vdW-DF2": [-0.59, 0.21, 11.7, 11.9, 12.0], "r²SCAN+rVV10": [-0.67, 0.18, 12.0, 12.1, 12.3], "optB88-vdW": [-0.52, 0.29, 10.8, 11.1, 11.4], "RPBE": [-0.42, 0.35, 10.2, 10.7, 11.0], "bonds_at_the_saddle": "C–H 1.46 Å", "log10_prefactor": 13.7}]}, "the_precursor_alone": {"about": "One dose and purge of the precursor on the clean face at 400 °C, in rev-vdW-DF2's simulation.", "gases_given_off_less_taken_up_per_nm2": {"H2(g)": 5.3, "Ru(MeCp)2(g)": -1.5}, "left_on_each_nm2": {"CCHCHCHC*": 2.9, "CCHCHC*": 0.69, "CCHC*": 0.17}, "one_of_its_routes": "Ru(MeCp)2(g) → Ru(s) + 2 CCHCHCHC* + 1/2 CCHCHC* + 7/2 H2(g)", "steps": [{"step": "Ru(MeCp)2(g) → Ru(MeCp)2*", "values": "as above"}, {"step": "Ru(MeCp)2* → Ru(cyclo[C(CH2)CHCHCHCH])(MeCp)* + H*", "values": "as above"}, {"step": "Ru(cyclo[C(CH2)CHCHCHCH])(MeCp)* → Ru(MeCp)* + cyclo[C(CH2)CHCHCHCH]*", "values": "as above"}, {"step": "Ru(MeCp)* → Ru(cyclo[C(CH2)CHCHCHCH])* + H*", "values": "as above"}, {"step": "Ru(cyclo[C(CH2)CHCHCHCH])* → Ru* + cyclo[C(CH2)CHCHCHCH]*", "values": "as above"}, {"step": "cyclo[C(CH2)CHCHCHCH]* → cyclo[C(CH)CHCHCHCH]* + H*", "times": "2", "values": "as above"}, {"step": "cyclo[C(CH)CHCHCHCH]* → cyclo[C(C)CHCHCHCH]* + H*", "times": "2", "values": "as above"}, {"step": "cyclo[C(C)CHCHCHCH]* → cyclo[C(C)CCHCHCH]* + H*", "times": "2", "values": "as above"}, {"step": "cyclo[C(C)CCHCHCH]* → CCHCHCHCC*", "times": "2", "values": "as above"}, {"step": "CCHCHCHCC* → CCHCHCHC* + C*", "times": "2", "values": "as above"}, {"step": "C* + H* → CH*", "times": "1/2", "values": "as above"}, {"step": "CH* + C* → CHC*", "times": "1/2", "values": "as above"}, {"step": "CHC* + C* → CCHC*", "times": "1/2", "values": "as above"}, {"step": "CCHC* + H* → CHCHC*", "times": "1/2", "values": "as above"}, {"step": "CHCHC* + C* → CCHCHC*", "times": "1/2", "values": "as above"}, {"step": "2 H* → H2*, with no saddle by assumption", "times": "7/2", "note": "Many starts of H2* fell apart as they relaxed on the learned potential PET-MAD, so the simulation lets it split and rejoin with no saddle, beside any path that has one. DFT didn't test that.", "reaction_energy_eV": {"rev-vdW-DF2": 0.71, "r²SCAN+rVV10": 0.77, "optB88-vdW": 0.67, "RPBE": 0.66}}, {"step": "H2* → H2(g)", "times": "7/2", "rev-vdW-DF2": [0.52, 0.52, 9.1, 9.9, 10.5], "r²SCAN+rVV10": [0.69, 0.69, 7.3, 8.5, 9.3], "optB88-vdW": [0.44, 0.44, 9.9, 10.6, 11.1], "RPBE": [0.28, 0.28, 11.6, 12.0, 12.3], "log10_prefactor": 14.5}, {"step": "Ru* → Ru(s)", "values": "as above"}]}, "by_thermodynamics": {"about": "Each reactant's most favourable overall reaction by itself or with the film, whatever its rate, among the calculated solids and this network's gases, by rev-vdW-DF2's free energy at 300 °C.", "Ru(MeCp)2": {"reaction": "Ru(MeCp)2(g) → Ru(s) + 17/2 C(s) + 7/2 CH4(g)", "electronic energy, and free energy at 200, 300 and 400 °C with each gas at 1 bar, in eV": {"rev-vdW-DF2": [-4.5, -6.02, -6.3, -6.57], "r²SCAN+rVV10": [-4.58, -6.1, -6.38, -6.65], "optB88-vdW": [-4.69, -6.21, -6.49, -6.76], "RPBE": [-3.43, -4.95, -5.23, -5.5]}, "agreement": "The functionals agree on the sign at 300 °C, where they differ by up to 1.26 eV, or 21% of its mean size."}, "CH3CH2OH": {"reaction": "CH3CH2OH(g) → 1/2 CO2(g) + 3/2 CH4(g)", "electronic energy, and free energy at 200, 300 and 400 °C with each gas at 1 bar, in eV": {"rev-vdW-DF2": [-0.68, -1.36, -1.48, -1.6], "r²SCAN+rVV10": [-0.68, -1.36, -1.48, -1.6], "optB88-vdW": [-0.71, -1.4, -1.52, -1.63], "RPBE": [-0.92, -1.61, -1.72, -1.84]}, "agreement": "The functionals agree on the sign at 300 °C, where they differ by up to 0.24 eV, or 15% of its mean size."}}, "decomposition_in_the_gas": {"method": "Single points in Gaussian bases in our DFT code, on PBE0-D3(BJ) structures, for the single steps that a search with the learned potential OrbMol-v2 found likeliest. Saddles have transition-state theory's rates, and bonds that break without one a ceiling, from rejoining at every collision. The rates are for 10 Pa of the vapour in 100 Pa of N2, and are forward ones alone, so less is lost where the products rejoin. Surfaces, chains and routes of several steps aren't counted, and can be far faster. Against 5 measured rates of silanes' and aluminium alkyls' eliminations at high pressure, the rates were off by a mean factor of 18.1 in ωB97M-V, 19.8 in PBE0-D3(BJ) and 86.0 in r²SCAN-D4. As free-energy barriers, in ωB97M-V, 8 differences between them of over 0.2 eV (0.68 on average) were 29% off, and 100% had the right sign. So ωB97M-V missed our pass mark (tenfold, with differences under 50% off and 85% right in sign). No transition metal's rate was checked, nor the slowing at low pressure. These rates aren't in the simulation.", "Ru(MeCp)2": {"fastest_at_400_°C": "Ru(MeCp)2 → Ru(cyclo[C(CH2)CHCHCHCH])(MeCp) + H", "log10 of a ceiling on the calculated channels' forward rate per second at 200, 300 and 400 °C": {"ωB97M-V": [-26.0, -18.5, -13.2], "PBE0-D3(BJ)": [-24.1, -16.9, -11.9], "r²SCAN-D4": [-22.9, -16.0, -11.0], "ωB97M(2)": [-25.9, -18.4, -13.2], "CCSD(T)": [-25.8, -18.4, -13.1]}}, "CH3CH2OH": {"fastest_at_400_°C": "CH3CH2OH → C2H4 + H2O", "log10 of the calculated channels' forward rate per second at 200, 300 and 400 °C": {"ωB97M-V": [-16.4, -11.2, -7.5], "PBE0-D3(BJ)": [-16.1, -10.9, -7.2], "r²SCAN-D4": [-14.7, -9.7, -6.2], "ωB97M(2)": [-16.9, -11.6, -7.8], "CCSD(T)": [-17.1, -11.8, -7.9]}}}}, "simulated_growth": {"about": "Simulated every 25 °C. Growth is the metal's atoms a nm² in the last cycle, and counts from 0.15. It's unlimited, as in chemical vapour deposition, if it's over 30 or if a dose of the precursor by itself still deposits over a quarter as much after 200 to 1,900 s of it, on the shared steps, which lack any traps or routes that this cycle's add. That deposit may then still be changing, by tenfold or more. What one reactant deposits otherwise is named at about that share, and etching is a net loss of the metal. Such rates assume an endless supply of gas. Self-limited growth needn't be saturated, since the cycle may clear the residues that stop a reactant by itself. A window is where growth is self-limited, the metal's share of the deposit is within 9 at.% of the film's, the precursor doesn't go on depositing with its residues, and no foreign solid is named. One is named only if it's favoured at the end of every dose (in unlimited growth, of the precursor's), among the elements and the incomplete set of compounds, nearly all binary, that were calculated. The face also has to hold over one atom a nm² of each of its foreign elements, even if only in whole ligands, so a solid may be favoured within a window too. Of several, the one that gains most for each of its atoms is named, though another may be more stable. Where the cycles swing, and no solid passes that test in all of them, one that passes it in over half of them is named. All four functionals put every checked deposition from a halide, a carbonyl or RuO4 too far uphill, by about half of its enthalpy's mean size, so a lack of growth, or etching, may be false even where they agree.", "doubt": "The precursor's carbon has no sink in the model's main runs, so any that stays shuts the face, and limits the growth by assumption. A lack of deposition by the precursor alone, or a window's upper end, is therefore no sign that it's stable. In the other limit, if its carbon can also become graphite with no barrier, which may be too easy, the precursor alone first goes on depositing at 375 °C in rev-vdW-DF2. Only bare C atoms and chains become graphite, so any other fragments can jam the face, and delay that by over 100 K.", "rev-vdW-DF2": {"outcomes": {"50 to 650 °C": "no growth of Ru, with solid C favoured"}, "°C": [100, 150, 200, 250, 300, 350, 400], "Ru in a cycle": [0, 0, 0, 0, 0, 0, 0], "Ru from the precursor alone, with no sink for its carbon": [0, 0, 0, 0, 0, 0, 0], "Ru from the precursor alone, if its residues can form solids, and its carbon graphite, with no barrier": [0, 0, 0, 0, 0, 0, 1.8], "where_the_layer_swings_from_cycle_to_cycle_so_that_the_last_ones'_mean_is_given": "475 to 525 °C", "C left in broken ligands by its first dose": [16, 17, 18, 18, 18, 18, 18], "at_400_°C_where_the_cycles_give_no_growth": {"left_on_each_nm2": {"CCHCHCHC*": 2.5, "CCHCHC*": 1.1, "CCHC*": 0.23}}}, "r²SCAN+rVV10": {"outcomes": {"50 to 650 °C": "no growth of Ru, with solid C favoured"}, "°C": [100, 150, 200, 250, 300, 350, 400], "Ru in a cycle": [0, 0, 0, 0, 0, 0, 0], "Ru from the precursor alone, with no sink for its carbon": [0, 0, 0, 0, 0, 0, 0], "Ru from the precursor alone, if its residues can form solids, and its carbon graphite, with no barrier": [0, 0.013, 0, 0, 0, 0, 0], "where_the_layer_swings_from_cycle_to_cycle_so_that_the_last_ones'_mean_is_given": "525 to 625 °C", "C left in broken ligands by its first dose": [18, 18, 17, 18, 18, 18, 18], "at_400_°C_where_the_cycles_give_no_growth": {"left_on_each_nm2": {"CCHCHCHC*": 2.9, "CCHCHC*": 0.76, "CCHC*": 0.17}}}, "optB88-vdW": {"outcomes": {"50 to 650 °C": "no growth of Ru, with solid C favoured"}, "°C": [100, 150, 200, 250, 300, 350, 400], "Ru in a cycle": [0, 0, 0, 0, 0, 0, 0], "Ru from the precursor alone, with no sink for its carbon": [0, 0, 0, 0, 0, 0, 0], "Ru from the precursor alone, if its residues can form solids, and its carbon graphite, with no barrier": [0, 0, 0, 0, 0, 0, 2.2], "where_the_layer_swings_from_cycle_to_cycle_so_that_the_last_ones'_mean_is_given": "450 to 500 °C", "C left in broken ligands by its first dose": [16, 16, 17, 18, 18, 18, 17], "at_400_°C_where_the_cycles_give_no_growth": {"left_on_each_nm2": {"CCHCHC*": 3.3, "CCHCHCHC*": 0.59, "CCHC*": 0.46, "O*": 0.12}}}, "RPBE": {"outcomes": {"50 to 500 °C": "no growth of Ru", "525 to 650 °C": "no growth of Ru, with solid C favoured"}, "°C": [100, 150, 200, 250, 300, 350, 400], "Ru in a cycle": [0, 0, 0, 0, 0, 0, 0], "Ru from the precursor alone, with no sink for its carbon": [0, 0, 0, 0, 0, 0, 0], "Ru from the precursor alone, if its residues can form solids, and its carbon graphite, with no barrier": [0, 0, 0, 0, 0, 0, 0], "C left in broken ligands by its first dose": [0, 0, 0, 0, 0, 0, 0], "at_400_°C_where_the_cycles_give_no_growth": {"left_on_each_nm2": {"C*": 0.45, "O*": 0.16}, "most_limiting_step": "Ru(MeCp)2* → Ru(cyclo[C(CH2)CHCHCHCH])(MeCp)* + H*, in the dose and purge of Ru(MeCp)2. Its barrier on the bare face is 0.70 eV. Made ten times faster both ways, it raises the growth a few cycles later from 1e-07 to 1e-06, the most of 42 tried that pile up no residue. Over the last 20 of 200 more cycles the mean growth is 5.4e-07 with that haste, and 5.5e-08 without."}}, "rev-vdW-DF2, if every adsorbate crowds every other": {"50 to 650 °C": "no growth of Ru, with solid C favoured"}}, "one_simulated_cycle": {"about": "Cycle 100 of rev-vdW-DF2's simulation at 400 °C, on each nm². Only the largest amounts are given.", "doses": [{"dose": "Ru(MeCp)2", "gases_given_off_less_taken_up": {}, "left_after_its_purge": {"CCHCHCHC*": 2.5, "CCHCHC*": 1.1, "CCHC*": 0.23}}, {"dose": "CH3CH2OH", "gases_given_off_less_taken_up": {}, "left_after_its_purge": {"CCHCHCHC*": 2.5, "CCHCHC*": 1.1, "CCHC*": 0.23}}]}, "simulated_window_up_to_400_°C": {"rev-vdW-DF2": "none", "r²SCAN+rVV10": "none", "optB88-vdW": "none", "RPBE": "none", "agreement": "No functional has one.", "rev-vdW-DF2, if every adsorbate crowds every other": "none"}}